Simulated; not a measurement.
{"formula": "Mg5SnCl12", "space_group": "C2/m", "property": "Bader charges", "method": {"name": "r²SCAN+rVV10, with Bader's analysis of the density", "program": "our DFT code", "known_error": "In our tests on over 100 crystals, our DFT code's and VASP's mean charges of an element differed by 0.01 e in the median, and by about 0.3 e at most, in perchlorates, where our DFT code's match a calculation with all the electrons."}, "notes": ["Sites are numbered by element in the order of the structure's list, and are given only where an element's atoms differ by 0.05 e or more.", "A Bader charge is not an oxidation state: in a salt it's usually smaller, and in an alloy it also counts how the atoms share the space.", "Our own script averages the atoms' charges, and gives any maximum of the density on a bond between two like atoms of a non-metal or metalloid to those atoms.", "The values leave out spin–orbit coupling.", "The remaining notes are on the crystal's structure and ground state.", "The gap of a halide in r²SCAN+rVV10 is typically 25 to 35% too narrow, by our tests."], "structure": {"cell": {"a": 6.451, "b": 11.172, "c": 11.848, "beta": 100.45}, "sites": [["Mg", "2a", 0, 0, 0], ["Mg", "4g", 0, 0.3334, 0], ["Mg", "4h", 0, 0.1667, 0.5], ["Sn", "2d", 0, 0.5, 0.5], ["Cl", "4i", 0.1699, 0, 0.6242], ["Cl", "4i", 0.3726, 0, 0.1156], ["Cl", "8j", 0.1292, 0.1663, 0.8865], ["Cl", "8j", 0.2272, 0.3142, 0.6243]], "relaxed_in": "r²SCAN+rVV10", "starting_structure": "a calculated one from the Alexandria database"}, "values": {"mean_charges_e": {"Mg": 1.74, "Sn": 1.32, "Cl": -0.83}, "charges_of_unlike_sites_e": {"Cl1": -0.8, "Cl2": -0.87, "Cl3": -0.87, "Cl4": -0.8}, "mean_basin_volumes_Å3": {"Mg": 5.5, "Sn": 21.0, "Cl": 30.8}}, "ground_state": {"method": "r²SCAN+rVV10", "program": "our DFT code", "energy_above_hull_meV_per_atom": 35, "magnetic_order": "none"}, "run_times": {"this_property": ["Our DFT code, r²SCAN+rVV10 single point with Bader charges (18 atoms, 108 k-points): 16 s on 16 vCPUs (Intel Xeon)."]}}